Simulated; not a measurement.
{"formula": "Ca3Mg2Fe(CO3)6", "space_group": "P-1", "property": "altermagnetism and spin splitting", "method": {"name": "r²SCAN+U (U = 2.5 eV on Fe)", "program": "dft", "known_error": "Its classing of a given order agreed with a second analysis for all 137 antiferromagnets in our tests, so it is as sure as the calculated order and structure."}, "notes": ["The remaining notes are on the crystal's structure and ground state.", "In our tests on oxides, the gap in r²SCAN with a U missed measured ones by 0.5 eV on average, and was about as often too wide as too narrow.", "r²SCAN+U can choose the wrong magnetic order, or give one to a crystal that really has none."], "structure": {"cell": {"a": 4.819, "b": 6.019, "c": 12.374, "alpha": 100.4, "beta": 89.61, "gamma": 113.69}, "sites": [["Ca", "1a", 0, 0, 0], ["Ca", "2i", 0.345, 0.6661, 0.6697], ["Mg", "2i", 0.3316, 0.6682, 0.166], ["Fe", "1b", 0, 0, 0.5], ["C", "2i", 0.0127, 0.0151, 0.7496], ["C", "2i", 0.3234, 0.6466, 0.9192], ["C", "2i", 0.3368, 0.6867, 0.4134], ["O", "2i", 0.0678, 0.9089, 0.6574], ["O", "2i", 0.0721, 0.691, 0.4225], ["O", "2i", 0.1254, 0.5664, 0.8367], ["O", "2i", 0.2113, 0.0989, 0.8322], ["O", "2i", 0.2457, 0.9711, 0.2393], ["O", "2i", 0.2648, 0.7439, 0.0129], ["O", "2i", 0.4063, 0.5995, 0.3198], ["O", "2i", 0.4155, 0.3617, 0.0932], ["O", "2i", 0.4756, 0.2383, 0.5014]], "relaxed_in": "r²SCAN+U (U = 2.5 eV on Fe)", "starting_structure": "a calculated one from the Materials Project"}, "values": {"is_altermagnet": false, "largest_spin_moment_within_a_sphere_μB": 3.48}, "ground_state": {"method": "r²SCAN+U", "program": "dft", "energy_above_hull_meV_per_atom": 0, "magnetic_order": "antiferromagnetic"}, "notes_on_the_results": {"notes": ["In the calculated order, spins are opposed in all of the Fe–Fe pairs at 4.82 Å and in half at 6.02 Å. The real crystal's pattern can be another.", "It isn't an altermagnet, since a translation takes one spin's atoms to the other's, which makes the two spins' bands the same at every k-point. None of the orders that were searched is one."]}}